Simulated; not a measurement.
{"fragment": "SiCl3CH3", "formula": "SiCH3Cl3", "face": "Co(0001)", "about": "Part of a network of reactions for the thermal atomic layer deposition of Co on itself. The slab was cut from the crystal at rev-vdW-DF2's lattice (a = 2.478, c = 4.003 Å), and is 6.0 Å thick, with its lowest 50% of atoms held. It's a magnet in rev-vdW-DF2, with up to 1.7 μB on an atom, and the learned potentials that proposed its structures take no spin. In rev-vdW-DF2's tests of this slab with Cl, CO and an adatom, a finer k-mesh than the energies' moved an energy of adsorption by up to 0.02 eV (1.2%), a wider cell (where the site was the same) by 0.01 eV (0.7%), and more held layers by 0.02 eV (0.9%), where the percentages are of those energies' mean size. r²SCAN+rVV10 makes the clean slab a stronger magnet than rev-vdW-DF2 does (1.80 μB an atom against 1.67), and can stand apart on it: counted from CH₄ and H₂, it puts a C atom 0.67 eV higher, against at most 0.13 on the pure metals without spin.", "method": "Plane-wave PAW DFT. rev-vdW-DF2 made the structures and vibrations, from starts that learned potentials proposed, and r²SCAN+rVV10, optB88-vdW and RPBE are single points on those structures. optB88-vdW is close kin to rev-vdW-DF2, so their agreement shows little, and RPBE has no dispersion, so it binds large fragments too weakly. A star marks what is adsorbed. Each fragment is alone in its cell on a clean face, where a film that grows is crowded and rough. Energies are electronic, with no zero-point energy unless they say so. The slab is Co64, with its lowest 32 atoms held, in a cell of 0.85 nm² by 25 Å, with a dipole correction. Its k-mesh is 2×2 shifted for structures and 3×3 shifted for energies, which are extrapolated from a Gaussian smearing of 0.2 eV. Each energy had a search for lower electronic states. rev-vdW-DF2's also tested for a magnet, and the other methods have spin only where it found one. Free molecules and solids were relaxed in rev-vdW-DF2 too, in cells and meshes of their own, and each method has one cutoff for them and the slab. Atoms count as bonded within 1.22 times the sum of their covalent radii plus 0.1 Å, and hollows of different stacking aren't told apart. Wavenumbers are with the slab held still, so by the reduced mass the stretch of a bond to one of its atoms is too low, by up to about half where that atom is much the lighter.", "search": "The learned potential PET-MAD relaxed 112 starts, which were made by bringing the free molecule down onto the face, so a form that lies behind a barrier isn't among them. It then tried 96 changes to the lowest. Another learned potential relaxed 144 more starts. DFT relaxed 5 of the proposed structures.", "known_errors": ["Against 9 binding energies of H, O and small molecules on Ru, Rh and Ir, derived from measurements, the mean absolute error was 0.33 eV (29% of the mean size) in rev-vdW-DF2, 0.49 (43%) in r²SCAN+rVV10, 0.33 (29%) in optB88-vdW and 0.29 (25%) in RPBE. In rev-vdW-DF2, all of them were too strong. RPBE's error is mostly that of NH₃ and two alkanes, which it binds too weakly or not at all. In rev-vdW-DF2, 7 differences between them of over 0.2 eV (0.61 on average) were 25% off, and 100% had the right sign. So rev-vdW-DF2 missed our pass mark (0.2 eV and 25%, with differences under 50% off and 85% right in sign). Trends between faces are barely tested. No measured case had a halogen, a precursor or a large ligand, or was on Mo or a compound.", "A random 75 early fragments were searched again, about three times as hard and from another seed. In rev-vdW-DF2 that found a state over 0.1 eV lower (3% of a mean formation energy) in 6 of them, by at most 0.8 eV. The larger ones among them had had about 50 to 65 starts on PET-MAD, where later ones have 112."], "adsorption_energy_eV": {"reaction": "SiCl3CH3(g) → SiCl3CH3*", "rev-vdW-DF2": -0.47, "r²SCAN+rVV10": -0.59, "optB88-vdW": -0.58, "RPBE": 0.39, "range": "0.98 eV, 193% of their mean size (0.12 eV without RPBE)", "signs": "differ, but only by RPBE's"}, "formation_energy_eV": {"reaction": "CH4(g) + SiH4(g) + 3 HCl(g) → SiCl3CH3* + 4 H2(g)", "rev-vdW-DF2": -2.85, "r²SCAN+rVV10": -3.08, "optB88-vdW": -3.04, "RPBE": -1.57, "range": "1.51 eV, 57% of their mean size (0.23 eV without RPBE)", "signs": "agree"}, "desorption": {"about": "Whole, by detailed balance with an ideal gas, assuming that every collision sticks with no barrier, on 15 sites a nm². It may react sooner. The adsorbate's atoms vibrate harmonically on a rigid slab, with imaginary modes and those under 50 cm⁻¹ raised to that, which understates the entropy of what is loosely bound.", "°C": [200, 300, 400], "rev-vdW-DF2_zero_point_change_on_adsorbing_eV": 0.0, "free_energy_of_adsorption_at_10_Pa_eV": {"rev-vdW-DF2": [0.72, 0.96, 1.19], "r²SCAN+rVV10": [0.6, 0.84, 1.07], "optB88-vdW": [0.61, 0.84, 1.08]}, "log10_rate_constant_per_s": {"rev-vdW-DF2": [11.5, 12.2, 12.6], "r²SCAN+rVV10": [10.2, 11.1, 11.8], "optB88-vdW": [10.3, 11.2, 11.8], "range": [1.3, 1.1, 0.8]}, "unbound_at_this_structure_or_too_weakly_bound_for_a_rate_in": ["RPBE"]}, "in_rev-vdW-DF2": {"bonded": "no bond to the slab", "bonds_to_the_slab_Å": "none, and the nearest contact is 2.77 Å", "own_bonds_Å": {"C1–H2": 1.1, "C1–H3": 1.1, "C1–H4": 1.1, "C1–Si5": 1.84, "Si5–Cl6": 2.08, "Si5–Cl7": 2.06, "Si5–Cl8": 2.05}, "bader_charge_e": -0.04, "bader_charges_e": {"C1": -0.77, "H2": 0.05, "H3": 0.05, "H4": 0.04, "Si5": 2.81, "Cl6": -0.74, "Cl7": -0.74, "Cl8": -0.73}, "work_function_eV": {"clean": 5.21, "with_it": 4.61}, "moment_of_the_cell_μB": {"clean": 106.89, "with_it": 106.8}, "largest_move_of_a_slab_atom_Å": 0.06, "wavenumbers_cm-1": "19 21 28 32 39 49 146 148 152 205 207 216 413 509 552 739 785 788 1244 1381 1386 2909 2999 3036", "poses_and_their_eV_above_it_on_the_structures_mesh": [["no bond to the slab", 0.0], ["no bond to the slab", 0.05]], "structure_Å": "C1 0.00 0.00 3.72; H2 0.94 -0.40 4.13; H3 -0.85 -0.43 4.28; H4 -0.08 -0.30 2.67; Si5 -0.03 1.84 3.87; Cl6 1.56 2.69 2.83; Cl7 -1.76 2.64 3.08; Cl8 0.13 2.45 5.82"}, "run_times": ["a search for a fragment's poses with the learned potential PET-MAD (72 atoms): 702 s on 16 vCPUs (AMD EPYC).", "relaxations with a learned potential, and not DFT (72 atoms): 15 s on one shared H100.", "rev-vdW-DF2 relaxation of a slab, 6 runs (64 to 72 atoms): 82 to 679 s each on 16 vCPUs (AMD EPYC, Intel Xeon).", "rev-vdW-DF2 single point on a slab, with a search for lower electronic states, 3 runs (64 to 72 atoms): 125 to 431 s each on 16 vCPUs (AMD EPYC, Intel Xeon).", "r²SCAN+rVV10 single point on a slab, with a search for lower electronic states, 2 runs (64 to 72 atoms): 301 to 443 s each on 16 vCPUs (AMD EPYC).", "optB88-vdW single point on a slab, with a search for lower electronic states, 2 runs (64 to 72 atoms): 136 to 392 s each on 16 vCPUs (AMD EPYC, Intel Xeon).", "RPBE single point on a slab, with a search for lower electronic states, 2 runs (64 to 72 atoms): 103 to 436 s each on 16 vCPUs (AMD EPYC, Intel Xeon).", "rev-vdW-DF2 force constants of an adsorbate by finite differences in the DFT code, 2 runs (72 atoms): 456 to 789 s each on 16 vCPUs (AMD EPYC, Intel Xeon)."]}